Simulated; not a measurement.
{"formula": "La2Zn3Ge", "space_group": "Pmm2", "property": "relaxed structure and formation energy", "method": {"name": "r²SCAN", "program": "dft", "known_error": "On alloys and other crystals with few anions or none in our tests, it missed measured formation enthalpies by 0.05 eV per atom and volumes by 1.5% on average. Its competing phases and elements may have used any of our builds. Put on one zero, their energies agreed within 0.13 meV per atom in nine of ten, but about one magnetic run in fifty ended in another state."}, "notes": ["A learned potential took the relaxation's first steps, and DFT finished it. No distortion of lower symmetry was looked for, except any that an order of spins or orbitals brings, so the crystal may be unstable against one.", "The hull is built from a list of measured and predicted phases of these elements, in the same method. Most of those were relaxed by a learned potential and then loosely by DFT, which in a few left the potential's cell as it was.", "The states at the Fermi level are averaged over about 0.1 eV.", "A label such as La1 counts that element's sites, in the structure's order.", "The formation energy is relative to double hcp La, hcp Zn and diamond Ge."], "caution": "Some of these results are doubtful; see the notes after them.", "structure": {"cell": {"a": 4.28, "b": 4.307, "c": 7.63}, "sites": [["La", "1a", 0, 0, 0], ["La", "1b", 0, 0.5, 0.4764], ["Zn", "1c", 0.5, 0, 0.3257], ["Zn", "1c", 0.5, 0, 0.6558], ["Zn", "1d", 0.5, 0.5, 0.8163], ["Ge", "1d", 0.5, 0.5, 0.1491]], "relaxed_in": "r²SCAN", "before_relaxation": {"source": "a calculated one from the Alexandria database", "space_group": "Pmm2", "cell": {"a": 4.186, "b": 4.38, "c": 7.733}, "sites": [["La", "1a", 0, 0, 0], ["La", "1b", 0, 0.5, 0.4723], ["Zn", "1c", 0.5, 0, 0.3227], ["Zn", "1c", 0.5, 0, 0.6558], ["Zn", "1d", 0.5, 0.5, 0.8144], ["Ge", "1d", 0.5, 0.5, 0.1469]]}}, "values": {"formation_energy_eV_per_atom": -0.572, "energy_above_hull_meV_per_atom": 32, "cohesive_energy_eV_per_atom": 3.27, "band_gap_eV": 0.0, "states_at_fermi_level_per_eV_per_atom": 0.66, "unenhanced_sommerfeld_coefficient_mJ_per_K2_per_mol_of_atoms": 1.55, "density_g_per_cm3": 6.45, "volume_Å3_per_atom": 23.44, "magnetic_order": "ferromagnetic", "kind_of_order_is_decided_in_this_method": false, "net_moment_μB_per_formula_unit": 0.94, "dimensions_of_bonding": 3, "is_polar": true, "nearest_neighbours_Å": {"Zn–Zn": 2.48, "Zn–Ge": 2.54, "La–Ge": 3.24, "La–Zn": 3.25}, "neighbours": {"La1": "4 Ge at 3.24 Å and 8 Zn (2 at 3.28, 4 at 3.34 and 2 at 3.39 Å)", "La2": "10 Zn (4 at 3.25, 4 at 3.33 and 2 at 3.36 Å) and 2 Ge at 3.29 Å", "Zn1": "1 Zn at 2.52 Å, 2 Ge at 2.54 Å and 6 La (4 at 3.25 and 2 at 3.28 Å)", "Zn2": "3 Zn (2 at 2.48 and 1 at 2.52 Å) and 6 La (4 at 3.33 and 2 at 3.39 Å)", "Zn3": "2 Zn at 2.48 Å, 1 Ge at 2.54 Å and 6 La (4 at 3.34 and 2 at 3.36 Å)", "Ge": "3 Zn at 2.54 Å and 6 La (4 at 3.24 and 2 at 3.29 Å)"}, "lowest_mixture_of_other_formulas": [{"formula": "La2Zn5Ge", "space_group": "Cmcm", "share_of_atoms": 0.606, "formation_energy_eV_per_atom": -0.537, "structure_is_by_analogy": true}, {"formula": "La4Ge3", "space_group": "I-43d", "share_of_atoms": 0.212, "formation_energy_eV_per_atom": -0.974, "structure_is_by_analogy": true}, {"formula": "LaZn2", "space_group": "Imma", "share_of_atoms": 0.182, "formation_energy_eV_per_atom": -0.4, "structure_is_from": "the Materials Project"}], "energy_above_that_mixture_meV_per_atom": 32}, "notes_on_the_results": {"notes": ["Another structure of this formula, one from Alexandria in space group Fmmm, lies 7 meV per atom below the crystal. That structure has a formation energy of −0.580 eV per atom and 23.1 Å³ per atom, and is listed with 12 atoms in its primitive cell. On its own mesh of k-points, that structure's gap is zero in r²SCAN.", "The magnetic order is undecided, since a rougher run with opposed spins, which are slight within the atomic spheres, ended near or below parallel spins and wasn't followed up. DFT often gives a metal weak moments that the real one lacks, so this one's may not be real."]}, "run_times": {"relaxation_and_ground_state": ["The learned potential PET-MAD, first guess at the structure, which DFT may not use (6 atoms): 10 s on 4 vCPUs (AMD EPYC).", "r²SCAN single point, 12 runs: from 9 s (6 atoms, 216 k-points, light settings) to 4.5 min (6 atoms, 630 k-points, spin-polarised) on 4 vCPUs, summing to 11 min.", "r²SCAN single point (12 atoms, 108 k-points, spin-polarised, light settings): 15 s on 16 vCPUs (AMD EPYC).", "r²SCAN relaxation (6 atoms, 280 k-points, 5 steps): 35 s on 4 vCPUs (Intel Xeon).", "r²SCAN relaxation (6 atoms, 280 k-points, spin-polarised, 6 steps): 37 s on 16 vCPUs (Intel Xeon).", "r²SCAN single point with band energies (6 atoms, 630 k-points, bands at 282 k-points, spin-polarised): 22 s on 16 vCPUs (AMD EPYC).", "Together these used 66 vCPU-minutes."]}}